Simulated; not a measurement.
{"formula": "CoAuS2", "space_group": "P6_3/mmc", "property": "Seebeck coefficient against doping and temperature", "of": {"carriers": "holes"}, "method": {"name": "Boltzmann equation at a constant relaxation time, on HSE06's bands with spin–orbit coupling, as our own script fitted them to its levels and r²SCAN's", "program": "The DFT code and BoltzTraP2 26.3.1", "known_error": "In our tests on 16 doped crystals with gaps under 1 eV in r²SCAN, it missed 66 measured coefficients by 20 μV/K in the median, and nine in ten by under 70. Our checks add no k-points between the lines that a note describes, so a value can occasionally be off by several times what they show, above all where many bands cross near an edge, as in a supercell."}, "notes": ["Each mass is that of one parabolic band with as many holes and the same conductivity or Seebeck coefficient. Those are of the holes alone, and count the undoped crystal's own among them.", "The values without an axis are for grains of all orientations side by side.", "While one sign of carrier conducts, the coefficient depends on how the relaxation time changes with energy, and not on its length. The second set of values has scattering in proportion to the density of states, which in doped crystals missed measurements by more, nearly always falling short, and sometimes had the wrong sign.", "The highest power factor is sought among the dopings of 10¹⁷ to 10²¹ per cm³ that give the coefficient the carriers' own sign, and leave the Fermi level within 0.5 eV of the gap.", "Doping only moves the Fermi level in the static crystal's bands, which is crude at 10²¹ per cm³. Phonon drag and polarons are left out, and whether the crystal can be so doped or so heated isn't calculated.", "The remaining notes are on the crystal's structure and ground state.", "With spin–orbit coupling a gap in r²SCAN is usually too narrow, so it needn't be nearer the real one than the gap without."], "caution": "Some of these results are doubtful; see the notes after them.", "structure": {"cell": {"a": 3.356, "c": 13.816}, "sites": [["Co", "2a", 0, 0, 0], ["Au", "2c", "1/3", "2/3", 0.25], ["S", "4f", "1/3", "2/3", 0.0825]], "relaxed_in": "r²SCAN", "starting_structure": "a calculated one from the Alexandria database"}, "values": {"net_doping_per_cm3": [1e+18, 1e+19, 1e+20, 1e+21], "seebeck_coefficient_microvolt_per_K": {"300 K": [432, 240, null, 33], "600 K": [538, 343, 169, 66], "900 K": [583, 413, 230, 100]}, "seebeck_coefficient_with_scattering_by_density_of_states_microvolt_per_K": {"300 K": [376, 188, null, 17], "600 K": [468, 273, null, 33], "900 K": [523, 330, 148, 48]}, "seebeck_coefficient_by_axis_microvolt_per_K": {"a": {"300 K": [428, 237, 89, 40], "600 K": [538, 342, 172, 77], "900 K": [591, 420, 238, 115]}, "c": {"300 K": [437, null, null, null], "600 K": [539, 343, 167, null], "900 K": [574, 405, 219, null]}}, "conductivity_over_relaxation_time_1e18_per_ohm_m_s": {"300 K": [0.044, 0.43, 4.0, null], "600 K": [0.04, 0.4, 3.8, null], "900 K": [0.039, 0.37, 3.6, null]}, "conductivity_over_relaxation_time_by_axis_1e18_per_ohm_m_s": {"a": {"300 K": [0.037, 0.36, 3.2, 29], "600 K": [0.033, 0.33, 3.1, 29], "900 K": [0.032, 0.31, 3.0, 30]}, "c": {"300 K": [0.058, null, 5.5, null], "600 K": [0.054, 0.54, 5.2, null], "900 K": [0.052, 0.5, 4.8, null]}}, "undoped_seebeck_coefficient_microvolt_per_K": {"600 K": -149, "900 K": -117}, "undoped_seebeck_coefficient_with_scattering_by_density_of_states_microvolt_per_K": {"600 K": 781, "900 K": 517}, "undoped_seebeck_coefficient_by_axis_microvolt_per_K": {"a": {"600 K": -122, "900 K": -78}, "c": {"600 K": null, "900 K": null}}, "undoped_conductivity_over_relaxation_time_1e18_per_ohm_m_s": {"600 K": 0.00011, "900 K": 0.0093}, "undoped_conductivity_over_relaxation_time_by_axis_1e18_per_ohm_m_s": {"a": {"600 K": 9e-05, "900 K": 0.0075}, "c": {"600 K": 0.00015, "900 K": 0.013}}, "undoped_carriers_of_each_sign_per_cm3": {"600 K": 1300000000000000.0, "900 K": 1.2e+17}, "fermi_level_below_the_valence_band_top_eV": {"300 K": [-0.06, 0.0, 0.11, 0.39], "600 K": [-0.19, -0.06, 0.09, 0.38], "900 K": [-0.34, -0.16, 0.04, 0.37]}, "conductivity_mass_in_electron_masses": {"300 K": [0.64, 0.65, 0.71, null], "600 K": [0.7, 0.7, 0.74, null], "900 K": [0.75, 0.75, 0.78, null]}, "seebeck_mass_in_electron_masses": {"300 K": [0.62, 0.63, null, null], "600 K": [0.71, 0.71, 0.79, 1.1], "900 K": [0.82, 0.83, 0.89, 1.2]}, "highest_power_factor_over_relaxation_time_1e10_W_per_m_K2_s": {"300 K": null, "600 K": null, "900 K": null}, "doping_at_that_power_factor_per_cm3": {"300 K": null, "600 K": null, "900 K": null}, "seebeck_coefficient_at_that_power_factor_microvolt_per_K": {"300 K": null, "600 K": null, "900 K": null}, "with_a_coefficient_of_at_least_100_microvolt_per_K": {"highest_power_factor_over_relaxation_time_1e10_W_per_m_K2_s": {"300 K": null, "600 K": null}, "doping_at_that_power_factor_per_cm3": {"300 K": null, "600 K": null}, "seebeck_coefficient_at_that_power_factor_microvolt_per_K": {"300 K": null, "600 K": null}}, "gap_of_these_bands_eV": 1.17}, "ground_state": {"method": "r²SCAN", "program": "dft", "energy_above_hull_meV_per_atom": 0, "magnetic_order": "none"}, "notes_on_the_results": {"notes": ["The bands are r²SCAN's, corrected by a fit to HSE06's own levels at 40 k-points. Near the edges the fit misses a point that is left out of it by about 8 meV, on average.", "The bands have a gap of 1.17 eV, against a gap of 0.45 eV in r²SCAN with spin–orbit coupling.", "The sums count the calculated bands' states within 1.2 eV of the band edges, with BoltzTraP2's limit on the Fermi function's argument (fd._FD_XMAX) set to 60. For the second set, our script finds the mean squared velocity at each energy in bins of 0.005 meV, on up to eight randomly shifted k-meshes.", "BoltzTraP2 interpolated the bands from 364 k-points that symmetry leaves distinct, and misses further points near the edges by about 2 meV. The crystal's lattice planes lie up to 13.8 Å apart, so each k-point near a band edge was put on a line of 12 across the zone, at right angles to those planes. As a check, the sums were repeated with lines of half as many, and with a Fourier series that is smoother from one line to the next, each time with other random shifts. That changes the given tables of Seebeck coefficients and conductivities by 5% or less, with a coefficient's size taken as at least 86 μV/K and at most 500. Any that it changes by over 5%, or doesn't give, is null, as is an axis's coefficient wherever its conductivity is. So is any mass or power factor that rests on one, or itself changes by over 10%, or whose best doping isn't settled.", "The undoped crystal's own electrons and holes change the coefficient by 10 μV/K or more up to 10¹⁸ per cm³ at 900 K, and the second set's often at heavier doping and lower temperature too. Those values hang on the gap, and on giving electrons and holes the same relaxation time.", "The undoped values hang on the gap, and the coefficient above all on the assumption that electrons and holes have the same relaxation time. At 600 and 900 K the two sets disagree even in its sign, so the bands alone don't settle it. At 600 K they hold only for a perfect crystal, since a real one's defects can outnumber so few carriers. At 300 K so few carriers cross the gap that they aren't given.", "The remaining notes are on the crystal's structure and ground state.", "At its size, the gap in r²SCAN is typically 20 to 40% too narrow, by our tests, and can be under half the real one."]}, "run_times": {"this_property": ["r²SCAN+SOC single point with band energies, 5 runs (8 atoms, 243 k-points): from 5 s (bands at 32 k-points) to 27 s (bands at 112 k-points) on 16 vCPUs, summing to 67 s.", "Gaussian-process model of a hybrid's correction to the bands, 3 runs: 1 s each on 4 vCPUs (Intel Xeon), summing to 3 s.", "HSE06+SOC single point with band energies, 2 runs (8 atoms, 50 k-points, light settings): 39 s (bands at 12 k-points) and 1.8 min (bands at 18 k-points) on 16 vCPUs.", "r²SCAN+SOC single point with band energies, 2 runs (8 atoms, 243 k-points, bands at 100 k-points): 86 to 98 s each on 16 vCPUs (Intel Xeon).", "BoltzTraP2, band interpolation and Boltzmann transport, 3 runs (8 atoms, 8 bands): from 22 s (250 irreducible k-points) to 23 s (364 irreducible k-points) on 4 vCPUs (AMD EPYC), summing to 67 s.", "Together these used 1.9 vCPU-hours."]}}